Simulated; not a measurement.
{"property": "adsorption energy", "adsorbate": "AlMe3", "adsorbate_name": "trimethylaluminium", "adsorbate_formula": "C3H9Al", "surface": "bare NiO(100)", "series": ["Adsorption of the methylaluminium chlorides on bare NiO(100), changing the number of Cl", "Adsorption of compounds of Al on bare NiO(100), changing the ligands", "Adsorption of AlMe3 on bare oxides, changing the oxide"], "definition": "The energy of the slab with one adsorbate, less those of the relaxed clean slab and the free adsorbate, so that a negative one means binding. It has no zero-point, thermal or spin–orbit term.", "method": "Plane-wave PAW DFT, with a dipole correction and Gaussian smearing of 0.01 eV, extrapolated to none. r²SCAN+rVV10 relaxed the slabs at a cutoff of 570 eV with the Γ point. rev-vdW-DF2, RPBE-D3 and HSE06-D3 are self-consistent single points on those structures, at 510 eV. D3 is the dftd3 library's, with zero damping for RPBE and Becke–Johnson damping for HSE06. The free adsorbate is in a box, at Γ, relaxed from a conformer that the learned potential OrbMol chose. The DFT code's cutoffs are the middle of a smooth edge, and its single points have its search for lower electronic states. Its runs with the adsorbate are spin-polarised, with a free moment.", "slab": "The slab was cut from the bulk crystal, with 3 planes, of which the lowest is held. Its (111) planes of Ni have opposed moments, and the lattice is cubic, at that state's relaxed volume. Its back is bare and relaxed. Its cell has 48 Ni and 48 O, and one adsorbate on one side, which is 0.73 per nm².", "search": "The learned potential PET-MAD with D3, the learned potential PET-OMat with D3 and another learned potential proposed poses from 320 starts and 96 further moves. DFT took a few steps in 10 trials, and went on to relax 3. The search was for the whole molecule, and didn't look for its reactions, whose products may lie much lower. Starts were put in contact, so a barrier may lie between the gas and a structure here.", "known_errors": "Against 25 measured energies of small molecules on bare MgO, TiO₂ and ZnO, r²SCAN+rVV10 passed our check. It missed them by 0.12 eV on average (20% of their mean), always binding too strongly, and changes between like cases by 0.08 eV (23%). The other methods' errors in the energies were 9% in rev-vdW-DF2, 17% in RPBE-D3, 24% in HSE06-D3 and 19% in ωB97M-V. None of those adsorbates had Al, so this case counts as unchecked. In 76 adsorptions of molecules on silicon and, less often, its oxide and nitride, mostly weak ones, the mean differences from our values corrected to CCSD(T) were 8% (0.05 eV) for r²SCAN+rVV10, 10% for rev-vdW-DF2, 12% for ωB97M-V, 15% for RPBE-D3 and 17% for HSE06-D3. In 70 random cases, two searches that were at least as thorough as this one differed by over 0.05 eV in five (by up to 1.2 eV, or about 50%), and in a sixth only one of them found a minimum with the molecule whole. So a lower structure is missed in a few per cent or more. In 25 cases, 1.3 to 2 times the area moved the energy by 0.02 eV on average (1%), and 0.19 at most. In 27 cases on nine crystalline faces, a slab half as thick again moved it by 0.01 eV on average (1%) and 0.08 at most, but on rutile TiO₂(110) the thickness moved it by up to 0.3 eV (12%).", "notes": ["No Hubbard U is applied to Ni.", "The energies count from a single molecule, but its vapour can be largely dimers or larger clusters, from which it would bind less strongly."], "adsorption_energy_eV": {"r²SCAN+rVV10": -2.37, "rev-vdW-DF2": -2.0, "RPBE-D3": -2.02, "HSE06-D3": -2.31}, "agreement": "The 4 functionals agree on the sign. They span 0.37 eV, or 16% of r²SCAN+rVV10's value.", "the_same_from_half_of_Al2Me6_eV": {"r²SCAN+rVV10": -1.81, "rev-vdW-DF2": -1.56, "RPBE-D3": -1.61, "HSE06-D3": -1.79}, "log10_of_the_desorption_rate_per_s": {"about": "Only an estimate, which takes the binding energy for the barrier. Its prefactor of 1e16 per second is assumed, and could be off by two or three powers of ten. Each 0.1 eV of error in the energy is about another, and r²SCAN+rVV10 mostly binds too strongly, so the true rate is probably higher, and may lie outside the range. A reaction may come first.", "150 °C": {"r²SCAN+rVV10": -12, "range_over_the_functionals": [-12, -8]}, "300 °C": {"r²SCAN+rVV10": -5, "range_over_the_functionals": [-5, -2]}}, "in_r²SCAN+rVV10": {"geometry": {"about": "A bond here is a distance within 0.4 Å of the sum of two covalent radii, or 0.3 Å with H.", "binding": "Its Al is bonded to 1 Ni and 1 O of the surface; 1 of its C is bonded to 1 Ni of the surface.", "bonds_to_the_surface": {"adsorbate Al (which had bonds to 3 C) to surface O (which had bonds to 5 Ni)": {"ang": [1.83], "bond_index_ICOBI": [0.55]}, "adsorbate Al (which had bonds to 3 C) to surface Ni (which had bonds to 5 O)": {"ang": [2.58], "bond_index_ICOBI": [0.08]}, "adsorbate C (which had bonds to 1 Al and 3 H) to surface Ni (which had bonds to 5 O)": {"ang": [2.26], "bond_index_ICOBI": [0.19]}}, "height_of_its_lowest_Al_over_the_outermost_Ni_and_O_ang": 1.91, "its_most_changed_bonds_free_and_adsorbed_ang": {"Al–C": [[1.953, 2.05], [1.953, 1.992], [1.953, 1.989]], "C–H": [[1.092, 1.105], [1.095, 1.106], [1.095, 1.105], [1.095, 1.091]]}, "angles_free_and_adsorbed_deg": {"at its bonded Al": [[120.0, 120.0, 120.0], [106.1, 106.8, 119.3]]}, "largest_move_in_the_slab_but_for_H_ang": {"Ni": 0.14}, "shortest_distance_to_its_periodic_images_ang": 6.87}, "parts_of_the_energy_eV": {"straining_the_slab": 0.27, "straining_the_adsorbate": 0.79, "joining_the_two_in_those_shapes": -3.43}, "rVV10's_term_within_the_whole_eV": -0.5, "bader_charges_e": {"net_on_the_adsorbate's_atoms": 0.21, "at_its_closest_bonds_before_and_after": {"surface O (which had bonds to 5 Ni)": [-1.25, -1.45], "adsorbate Al (which had bonds to 3 C)": [2.35, 2.43], "adsorbate C (which had bonds to 1 Al and 3 H)": [-0.75, -0.69], "surface Ni (which had bonds to 5 O)": [1.25, 1.19]}}, "dipole_of_the_free_adsorbate_debye": 0.0, "shift_of_the_vacuum_level_on_adsorption_eV": 0.06, "moments_muB": {"free_adsorbate": 0.0, "clean_slab": 0.0, "slab_with_the_adsorbate": 0.0, "of_which_on_the_adsorbate_by_hirshfeld": 0.07, "sum_of_the_slab's_atoms'_sizes_clean_and_covered": [77.9, 77.9]}, "other_relaxed_structures": [{"binding": "Its Al is bonded to 1 O of the surface; 2 of its C are each bonded to 1 Ni of the surface.", "closest_bonds": ["adsorbate Al (which had bonds to 3 C) to surface O (which had bonds to 5 Ni), 1.84 Å", "adsorbate C (which had bonds to 1 Al and 3 H) to surface Ni (which had bonds to 5 O), 2.33 Å"], "energy_from_the_same_zero_eV": -2.36}], "structure": {"about": "In Å, from the slab's nearest atom, with z along the outward normal.", "cell_ang": [[11.737, 0.0, 0.0], [0.0, 11.737, 0.0], [0.0, 0.0, 25.0]], "adsorbate": ["Al 0.26 -0.25 1.80", "C 0.98 1.47 2.48", "H 1.85 1.96 2.00", "H 1.36 1.26 3.49", "H 0.22 2.25 2.57", "C -1.47 -0.93 2.50", "H -2.24 -0.16 2.57", "H -1.27 -1.29 3.52", "H -1.96 -1.80 2.03", "C 1.67 -1.67 2.24", "H 1.50 -2.75 2.18", "H 2.75 -1.47 2.21", "H 1.39 -1.42 3.27"], "nearest_atoms_of_the_slab": ["O 0.00 0.00 0.00", "Ni 1.52 1.50 -0.06", "Ni -1.50 -1.51 -0.07", "Ni 1.55 -1.55 -0.02", "O 2.96 2.94 -0.12", "O -2.94 -2.96 -0.12", "O 2.99 -2.99 -0.14", "O 0.00 -2.98 -0.13", "O 2.98 0.00 -0.13", "O -2.93 0.00 -0.14", "O 0.00 2.93 -0.13", "Ni 1.48 -4.43 -0.14", "Ni 4.42 -1.49 -0.14", "Ni -1.51 1.50 -0.14", "Ni 1.48 4.39 -0.13", "Ni -4.40 -1.48 -0.13", "Ni 4.42 1.45 -0.13", "Ni -1.46 -4.42 -0.13", "Ni -4.40 1.45 -0.13", "Ni -1.46 4.40 -0.13"]}}, "orbital_levels_from_the_vacuum_eV": {"about": "A thin slab's edges differ from a thick crystal's, and may be those of either face. An empty level within 1.2 eV of the vacuum is left out.", "r²SCAN+rVV10": {"clean_slab_over_the_whole_zone": {"highest_filled": -4.78, "lowest_empty": -2.9}, "free_adsorbate": {"highest_filled": -6.51}, "with_the_adsorbate_on_the_mesh": {"highest_filled": -4.82, "lowest_empty": -2.98, "shares_of_those_on_the_adsorbate": [0.0, 0.02]}}, "HSE06": {"clean_slab_over_the_whole_zone": {"highest_filled": -5.59, "lowest_empty": -2.0}, "free_adsorbate": {"highest_filled": -7.15}, "with_the_adsorbate_on_the_mesh": {"highest_filled": -5.74, "lowest_empty": -2.09, "shares_of_those_on_the_adsorbate": [0.0, 0.06]}}}, "runs_below": "They are those on the slab with its adsorbate, and any that ran out of memory. The references' had like inputs, and are left out with their warnings. The first steps were stopped after six on purpose, which the DFT code can call a failure.", "run_times": ["relaxations with a learned potential, and not DFT (109 atoms): 30 s on one shared H100.", "search for poses with the learned potential PET-MAD-S 1.6.0 and D3 (109 atoms): 878 s on 16 vCPUs (Intel Xeon).", "search for poses with the learned potential PET-OMat-S 1.0.0 and D3 (109 atoms): 1,039 s on 16 vCPUs (AMD EPYC).", "r²SCAN+rVV10 first steps from several poses in the DFT code, 3 runs (109 atoms): 511 to 1,025 s each on 8 vCPUs (AMD EPYC).", "r²SCAN+rVV10 relaxation, 2 runs (109 atoms): 108 to 438 s each on 8 vCPUs (AMD EPYC).", "r²SCAN+rVV10 single point, 2 runs (109 atoms): 431 to 575 s each on 8 vCPUs (AMD EPYC).", "rev-vdW-DF2 and RPBE single points (109 atoms): 414 s on 8 vCPUs (AMD EPYC).", "HSE06 single point (109 atoms): 38 s on one H200.", "run in the DFT code that needed more memory: 50 s on 8 vCPUs (AMD EPYC)."]}